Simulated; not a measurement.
{"formula": "AgPd2O4", "space_group": "C2/m", "property": "magnetic ground state among collinear orders", "method": {"name": "r²SCAN", "program": "dft", "known_error": "On oxides and halides that come out as metals without a U in our tests, it told rightly whether a magnet has a net moment or is an antiferromagnet in 25 of 44, and gave moments to 32 of 38 that have no magnetic order. Its competing phases and elements may have used any of our builds. Put on one zero, their energies agreed within 0.13 meV per atom in nine of ten, but about one magnetic run in fifty ended in another state."}, "notes": ["The moments are spins alone, and a site's is that within a sphere whose radius is about 0.4 of its atom's shortest bond.", "A label such as O1 counts that element's sites, in the structure's order.", "Without a U, r²SCAN can turn an insulating oxide or halide with moments into a metal.", "r²SCAN can give a metal moments that are too large, or that the real one lacks, and can choose the wrong order."], "caution": "Some of these results are doubtful; see the notes after them.", "structure": {"cell": {"a": 12.267, "b": 3.066, "c": 5.449, "beta": 68.51}, "sites": [["Ag", "2b", 0, 0.5, 0], ["Pd", "4i", 0.2565, 0, 0.7488], ["O", "4i", 0.1582, 0, 0.1516], ["O", "4i", 0.3356, 0, 0.3339]], "relaxed_in": "r²SCAN", "starting_structure": "a calculated one from the Alexandria database"}, "values": {"magnetic_order": "antiferromagnetic", "kind_of_order_is_decided_in_this_method": true, "net_moment_μB_per_formula_unit": 0.0, "site_moments_μB": {"Pd": [0.25, -0.25], "O1": [0.1, -0.1]}, "list_of_orders": [{"order": "the ground state's order (spins opposed in none of the Pd–Pd pairs at 3.08 Å and all at 5.57 Å)", "energy_meV_per_magnetic_atom": -5.4}, {"order": "parallel spins", "energy_meV_per_magnetic_atom": 0}, {"order": "spins opposed in half of the Pd–Pd pairs at 3.08 Å and all at 5.57 Å", "energy_meV_per_magnetic_atom": 2.1}, {"order": "spins opposed in 3/4 of the Pd–Pd pairs at 3.08 Å and all at 5.57 Å", "energy_meV_per_magnetic_atom": 3.8}]}, "ground_state": {"method": "r²SCAN", "program": "dft", "energy_above_hull_meV_per_atom": 123}, "notes_on_the_results": {"notes": ["By their coarse meshes of k-points, the list's energies can be several meV off.", "The crystal's relaxation moved far from the starting structure.", "Spins are parallel out to 5.45 Å, and opposed in all of the Pd–Pd pairs at 5.58 Å and in all at 5.87 Å. The spins form alternating (100) layers, 5.7 Å apart.", "This is the lowest state found from 15 collinear starts. The list's distances and energies, per Pd, are from rougher runs with fewer k-points, on the structure relaxed from parallel spins. With the two compared states relaxed and with the full k-points, this state lies 5.9 meV per Pd below parallel spins. The list leaves out the state without moments, which lies at +5.9."]}}